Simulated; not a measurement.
{"formula": "CsNaGeF6", "space_group": "Pbcm", "property": "shifts of the vibrations at Γ with pressure", "method": {"name": "harmonic modes at Γ, from force constants by perturbation theory in r²SCAN, in cells with 2% less and more volume, with the shape and atoms relaxed", "program": "The DFT code, with our own scripts for the modes and their slopes", "known_error": "In our tests on 14 insulators without moments, half of 62 measured slopes, all under 10 cm⁻¹ per GPa, were met within 0.4, and nine in ten within 1.1."}, "notes": ["A Grüneisen parameter is −d ln ν/d ln V, and a slope is that times the frequency over the bulk modulus, both at zero pressure and 0 K.", "Under 50 cm⁻¹ neither a Grüneisen parameter nor a slope counts as a value, since a small error in the forces can change them much.", "In our tests, two codes' Grüneisen parameters differed by up to 0.15 for lines above 170 cm⁻¹, and mostly by up to 0.4 for those from 90 to 150, and none under 90 was compared. For a line near 90 cm⁻¹ that pressure softens fast, they were −5.9 and −4.4.", "Polar modes are taken at their transverse frequencies.", "Wavevectors q are in the reciprocal axes of the conventional cell.", "The remaining notes are on the crystal's structure and ground state.", "The gap of a halide in r²SCAN is typically 25 to 35% too narrow, by our tests."], "caution": "Some of these results are doubtful; see the notes after them.", "values": {"highest_mode_slope_cm-1_per_GPa": 9.5, "highest_mode_gruneisen_parameter": 0.5, "least_gruneisen_parameter_of_modes_from_50_cm-1": 0.06, "modes": [{"frequency_cm-1": 29, "symmetry": "B3g", "allowed_in": "Raman", "gruneisen_parameter": null, "slope_cm-1_per_GPa": null, "kinetic_energy_and_motion": "Cs 61%, F 39%"}, {"frequency_cm-1": 30, "symmetry": "B2g", "allowed_in": "Raman", "gruneisen_parameter": null, "slope_cm-1_per_GPa": null, "kinetic_energy_and_motion": "Cs 74%, F 25%"}, {"frequency_cm-1": 32, "symmetry": "B1u", "allowed_in": "infrared", "gruneisen_parameter": null, "slope_cm-1_per_GPa": null, "kinetic_energy_and_motion": "Cs 84%, F 16%"}, {"frequency_cm-1": 40, "symmetry": "B2u", "allowed_in": "infrared", "gruneisen_parameter": null, "slope_cm-1_per_GPa": null, "kinetic_energy_and_motion": "F 50%, Ge 26%, Cs 17%; shifts GeF₆ groups"}, {"frequency_cm-1": 41, "symmetry": "Au", "allowed_in": "neither Raman nor infrared", "gruneisen_parameter": null, "slope_cm-1_per_GPa": null, "kinetic_energy_and_motion": "Cs 67%, F 23%"}, {"frequency_cm-1": 42, "symmetry": "B2g", "allowed_in": "Raman", "gruneisen_parameter": null, "slope_cm-1_per_GPa": null, "kinetic_energy_and_motion": "F 62%, Cs 38%; turns GeF₆ groups"}, {"frequency_cm-1": 46, "symmetry": "B3g", "allowed_in": "Raman", "gruneisen_parameter": null, "slope_cm-1_per_GPa": null, "kinetic_energy_and_motion": "F 93%; turns GeF₆ groups"}, {"frequency_cm-1": 50, "symmetry": "Ag", "allowed_in": "Raman", "gruneisen_parameter": null, "slope_cm-1_per_GPa": null, "kinetic_energy_and_motion": "Cs 65%, F 19%"}, {"frequency_cm-1": 53, "symmetry": "B2g", "allowed_in": "Raman", "gruneisen_parameter": 0.5, "slope_cm-1_per_GPa": 0.8, "kinetic_energy_and_motion": "Cs 51%, F 42%"}, {"frequency_cm-1": 56, "symmetry": "B1g", "allowed_in": "Raman", "gruneisen_parameter": 2.1, "slope_cm-1_per_GPa": 3.7, "kinetic_energy_and_motion": "Cs 70%, F 18%"}, {"frequency_cm-1": 59, "symmetry": "Ag", "allowed_in": "Raman", "gruneisen_parameter": 1.5, "slope_cm-1_per_GPa": 2.7, "kinetic_energy_and_motion": "F 44%, Cs 29%, Ge 20%; shifts GeF₆ groups"}, {"frequency_cm-1": 63, "symmetry": "B2u", "allowed_in": "infrared", "gruneisen_parameter": 2.7, "slope_cm-1_per_GPa": 5.3, "kinetic_energy_and_motion": "Cs 48%, F 32%, Ge 16%"}, {"frequency_cm-1": 65, "symmetry": "B1g", "allowed_in": "Raman", "gruneisen_parameter": 0.7, "slope_cm-1_per_GPa": 1.5, "kinetic_energy_and_motion": "Cs 70%, F 24%"}, {"frequency_cm-1": 66, "symmetry": "Au", "allowed_in": "neither Raman nor infrared", "gruneisen_parameter": 0.1, "slope_cm-1_per_GPa": 0.1, "kinetic_energy_and_motion": "F 89%; turns GeF₆ groups"}, {"frequency_cm-1": 69, "symmetry": "Au", "allowed_in": "neither Raman nor infrared", "gruneisen_parameter": 1.9, "slope_cm-1_per_GPa": 4.0, "kinetic_energy_and_motion": "F 46%, Cs 26%, Ge 19%"}, {"frequency_cm-1": 71, "symmetry": "B1u", "allowed_in": "infrared", "gruneisen_parameter": 0.9, "slope_cm-1_per_GPa": 2.0, "kinetic_energy_and_motion": "F 73%, Cs 22%; turns GeF₆ groups"}, {"frequency_cm-1": 74, "symmetry": "B1g", "allowed_in": "Raman", "gruneisen_parameter": 1.5, "slope_cm-1_per_GPa": 3.4, "kinetic_energy_and_motion": "F 39%, Cs 29%, Ge 27%; shifts GeF₆ groups"}, {"frequency_cm-1": 74, "symmetry": "B3u", "allowed_in": "infrared", "gruneisen_parameter": 2.8, "slope_cm-1_per_GPa": 6.3, "kinetic_energy_and_motion": "Cs 59%, F 26%"}, {"frequency_cm-1": 77, "symmetry": "B2g", "allowed_in": "Raman", "gruneisen_parameter": 1.3, "slope_cm-1_per_GPa": 3.1, "kinetic_energy_and_motion": "F 44%, Ge 33%; shifts GeF₆ groups"}, {"frequency_cm-1": 79, "symmetry": "B1u", "allowed_in": "infrared", "gruneisen_parameter": 2.0, "slope_cm-1_per_GPa": 4.8, "kinetic_energy_and_motion": "F 51%, Cs 39%"}, {"frequency_cm-1": 81, "symmetry": "Au", "allowed_in": "neither Raman nor infrared", "gruneisen_parameter": 1.0, "slope_cm-1_per_GPa": 2.4, "kinetic_energy_and_motion": "F 93%; turns GeF₆ groups"}, {"frequency_cm-1": 82, "symmetry": "Ag", "allowed_in": "Raman", "gruneisen_parameter": 1.2, "slope_cm-1_per_GPa": 3.1, "kinetic_energy_and_motion": "F 53%, Ge 38%; shifts GeF₆ groups"}, {"frequency_cm-1": 82, "symmetry": "B3g", "allowed_in": "Raman", "gruneisen_parameter": 1.7, "slope_cm-1_per_GPa": 4.4, "kinetic_energy_and_motion": "F 66%, Cs 32%; turns GeF₆ groups"}, {"frequency_cm-1": 84, "symmetry": "B1g", "allowed_in": "Raman", "gruneisen_parameter": 1.1, "slope_cm-1_per_GPa": 2.9, "kinetic_energy_and_motion": "F 62%, Ge 32%; shifts GeF₆ groups"}, {"frequency_cm-1": 92, "symmetry": "B2u", "allowed_in": "infrared", "gruneisen_parameter": 1.9, "slope_cm-1_per_GPa": 5.4, "kinetic_energy_and_motion": "Cs 91%"}, {"frequency_cm-1": 93, "symmetry": "B3g", "allowed_in": "Raman", "gruneisen_parameter": 0.5, "slope_cm-1_per_GPa": 1.5, "kinetic_energy_and_motion": "F 46%, Ge 42%; shifts GeF₆ groups"}, {"frequency_cm-1": 98, "symmetry": "B1u", "allowed_in": "infrared", "gruneisen_parameter": 1.5, "slope_cm-1_per_GPa": 4.5, "kinetic_energy_and_motion": "F 80%, Cs 16%; turns GeF₆ groups"}, {"frequency_cm-1": 99, "symmetry": "B3u", "allowed_in": "infrared", "gruneisen_parameter": 1.8, "slope_cm-1_per_GPa": 5.3, "kinetic_energy_and_motion": "F 62%, Ge 35%; shifts GeF₆ groups"}, {"frequency_cm-1": 101, "symmetry": "B2g", "allowed_in": "Raman", "gruneisen_parameter": 1.8, "slope_cm-1_per_GPa": 5.4, "kinetic_energy_and_motion": "F 77%, Cs 23%; turns GeF₆ groups"}, {"frequency_cm-1": 109, "symmetry": "B3u", "allowed_in": "infrared", "gruneisen_parameter": 1.1, "slope_cm-1_per_GPa": 3.5, "kinetic_energy_and_motion": "F 85%; turns GeF₆ groups"}, {"frequency_cm-1": 117, "symmetry": "B2u", "allowed_in": "infrared", "gruneisen_parameter": 2.3, "slope_cm-1_per_GPa": 8.4, "kinetic_energy_and_motion": "F 94%; turns GeF₆ groups"}, {"frequency_cm-1": 118, "symmetry": "Ag", "allowed_in": "Raman", "gruneisen_parameter": 2.4, "slope_cm-1_per_GPa": 8.8, "kinetic_energy_and_motion": "F 92%; turns GeF₆ groups"}, {"frequency_cm-1": 122, "symmetry": "B1g", "allowed_in": "Raman", "gruneisen_parameter": 2.1, "slope_cm-1_per_GPa": 8.0, "kinetic_energy_and_motion": "F 66%, Cs 28%; turns GeF₆ groups"}, {"frequency_cm-1": 163, "symmetry": "B3g", "allowed_in": "Raman", "gruneisen_parameter": 4.2, "slope_cm-1_per_GPa": 21.2, "kinetic_energy_and_motion": "Na 83%, F 16%"}, {"frequency_cm-1": 164, "symmetry": "B2g", "allowed_in": "Raman", "gruneisen_parameter": 4.0, "slope_cm-1_per_GPa": 20.2, "kinetic_energy_and_motion": "Na 83%, F 15%"}, {"frequency_cm-1": 165, "symmetry": "B1u", "allowed_in": "infrared", "gruneisen_parameter": 3.8, "slope_cm-1_per_GPa": 19.2, "kinetic_energy_and_motion": "Na 86%"}, {"frequency_cm-1": 166, "symmetry": "Au", "allowed_in": "neither Raman nor infrared", "gruneisen_parameter": 3.9, "slope_cm-1_per_GPa": 19.9, "kinetic_energy_and_motion": "Na 85%"}, {"frequency_cm-1": 181, "symmetry": "Ag", "allowed_in": "Raman", "gruneisen_parameter": 0.76, "slope_cm-1_per_GPa": 4.2, "kinetic_energy_and_motion": "F 63%, Na 37%; bends GeF₆ groups"}, {"frequency_cm-1": 185, "symmetry": "B1g", "allowed_in": "Raman", "gruneisen_parameter": 1.02, "slope_cm-1_per_GPa": 5.8, "kinetic_energy_and_motion": "F 65%, Na 34%; bends GeF₆ groups"}, {"frequency_cm-1": 195, "symmetry": "B3u", "allowed_in": "infrared", "gruneisen_parameter": 0.75, "slope_cm-1_per_GPa": 4.5, "kinetic_energy_and_motion": "F 62%, Na 38%; bends GeF₆ groups"}, {"frequency_cm-1": 195, "symmetry": "B2u", "allowed_in": "infrared", "gruneisen_parameter": 0.56, "slope_cm-1_per_GPa": 3.4, "kinetic_energy_and_motion": "F 66%, Na 33%; bends GeF₆ groups"}, {"frequency_cm-1": 198, "symmetry": "B1g", "allowed_in": "Raman", "gruneisen_parameter": 0.71, "slope_cm-1_per_GPa": 4.3, "kinetic_energy_and_motion": "F 69%, Na 31%; bends GeF₆ groups"}, {"frequency_cm-1": 204, "symmetry": "B3u", "allowed_in": "infrared", "gruneisen_parameter": 0.57, "slope_cm-1_per_GPa": 3.6, "kinetic_energy_and_motion": "F 71%, Na 27%; bends GeF₆ groups"}, {"frequency_cm-1": 209, "symmetry": "Ag", "allowed_in": "Raman", "gruneisen_parameter": 0.98, "slope_cm-1_per_GPa": 6.3, "kinetic_energy_and_motion": "F 69%, Na 31%; bends GeF₆ groups"}, {"frequency_cm-1": 210, "symmetry": "B2u", "allowed_in": "infrared", "gruneisen_parameter": 0.43, "slope_cm-1_per_GPa": 2.8, "kinetic_energy_and_motion": "F 84%, Na 16%; bends GeF₆ groups"}, {"frequency_cm-1": 218, "symmetry": "B1u", "allowed_in": "infrared", "gruneisen_parameter": 0.32, "slope_cm-1_per_GPa": 2.2, "kinetic_energy_and_motion": "F 99%; bends GeF₆ groups"}, {"frequency_cm-1": 219, "symmetry": "B2g", "allowed_in": "Raman", "gruneisen_parameter": 0.38, "slope_cm-1_per_GPa": 2.5, "kinetic_energy_and_motion": "F 99%; bends GeF₆ groups"}, {"frequency_cm-1": 219, "symmetry": "B3g", "allowed_in": "Raman", "gruneisen_parameter": 0.38, "slope_cm-1_per_GPa": 2.5, "kinetic_energy_and_motion": "F 100%; bends GeF₆ groups"}, {"frequency_cm-1": 220, "symmetry": "Au", "allowed_in": "neither Raman nor infrared", "gruneisen_parameter": 0.33, "slope_cm-1_per_GPa": 2.2, "kinetic_energy_and_motion": "F 99%; bends GeF₆ groups"}, {"frequency_cm-1": 220, "symmetry": "B3u", "allowed_in": "infrared", "gruneisen_parameter": 1.46, "slope_cm-1_per_GPa": 9.9, "kinetic_energy_and_motion": "F 52%, Na 44%"}, {"frequency_cm-1": 227, "symmetry": "B2u", "allowed_in": "infrared", "gruneisen_parameter": 1.56, "slope_cm-1_per_GPa": 10.9, "kinetic_energy_and_motion": "Na 75%, F 25%"}, {"frequency_cm-1": 227, "symmetry": "B1g", "allowed_in": "Raman", "gruneisen_parameter": 1.35, "slope_cm-1_per_GPa": 9.4, "kinetic_energy_and_motion": "Na 52%, F 46%"}, {"frequency_cm-1": 228, "symmetry": "Ag", "allowed_in": "Raman", "gruneisen_parameter": 1.24, "slope_cm-1_per_GPa": 8.7, "kinetic_energy_and_motion": "Na 58%, F 41%"}, {"frequency_cm-1": 244, "symmetry": "B2u", "allowed_in": "infrared", "gruneisen_parameter": 1.99, "slope_cm-1_per_GPa": 15.0, "kinetic_energy_and_motion": "F 51%, Na 42%"}, {"frequency_cm-1": 250, "symmetry": "Ag", "allowed_in": "Raman", "gruneisen_parameter": 1.87, "slope_cm-1_per_GPa": 14.3, "kinetic_energy_and_motion": "F 55%, Na 41%"}, {"frequency_cm-1": 261, "symmetry": "B3u", "allowed_in": "infrared", "gruneisen_parameter": 2.11, "slope_cm-1_per_GPa": 16.9, "kinetic_energy_and_motion": "Na 62%, F 35%"}, {"frequency_cm-1": 267, "symmetry": "B1g", "allowed_in": "Raman", "gruneisen_parameter": 2.01, "slope_cm-1_per_GPa": 16.5, "kinetic_energy_and_motion": "Na 57%, F 41%"}, {"frequency_cm-1": 305, "symmetry": "B1u", "allowed_in": "infrared", "gruneisen_parameter": 0.08, "slope_cm-1_per_GPa": 0.8, "kinetic_energy_and_motion": "F 100%; bends GeF₆ groups"}, {"frequency_cm-1": 306, "symmetry": "Au", "allowed_in": "neither Raman nor infrared", "gruneisen_parameter": 0.06, "slope_cm-1_per_GPa": 0.6, "kinetic_energy_and_motion": "F 100%; bends GeF₆ groups"}, {"frequency_cm-1": 306, "symmetry": "B2g", "allowed_in": "Raman", "gruneisen_parameter": 0.16, "slope_cm-1_per_GPa": 1.5, "kinetic_energy_and_motion": "F 98%; bends GeF₆ groups"}, {"frequency_cm-1": 308, "symmetry": "B1u", "allowed_in": "infrared", "gruneisen_parameter": 0.19, "slope_cm-1_per_GPa": 1.8, "kinetic_energy_and_motion": "F 99%; bends GeF₆ groups"}, {"frequency_cm-1": 313, "symmetry": "B3g", "allowed_in": "Raman", "gruneisen_parameter": 0.16, "slope_cm-1_per_GPa": 1.6, "kinetic_energy_and_motion": "F 100%; bends GeF₆ groups"}, {"frequency_cm-1": 317, "symmetry": "B2g", "allowed_in": "Raman", "gruneisen_parameter": 0.18, "slope_cm-1_per_GPa": 1.8, "kinetic_energy_and_motion": "F 99%; bends GeF₆ groups"}, {"frequency_cm-1": 319, "symmetry": "B3g", "allowed_in": "Raman", "gruneisen_parameter": 0.23, "slope_cm-1_per_GPa": 2.3, "kinetic_energy_and_motion": "F 100%; bends GeF₆ groups"}, {"frequency_cm-1": 319, "symmetry": "Au", "allowed_in": "neither Raman nor infrared", "gruneisen_parameter": 0.28, "slope_cm-1_per_GPa": 2.7, "kinetic_energy_and_motion": "F 96%; bends GeF₆ groups"}, {"frequency_cm-1": 329, "symmetry": "B2u", "allowed_in": "infrared", "gruneisen_parameter": 0.13, "slope_cm-1_per_GPa": 1.3, "kinetic_energy_and_motion": "F 70%, Ge 30%; bends GeF₆ groups"}, {"frequency_cm-1": 331, "symmetry": "B1g", "allowed_in": "Raman", "gruneisen_parameter": 0.69, "slope_cm-1_per_GPa": 7.0, "kinetic_energy_and_motion": "F 89%; bends GeF₆ groups"}, {"frequency_cm-1": 331, "symmetry": "B1u", "allowed_in": "infrared", "gruneisen_parameter": 0.17, "slope_cm-1_per_GPa": 1.8, "kinetic_energy_and_motion": "F 62%, Ge 36%; bends GeF₆ groups"}, {"frequency_cm-1": 335, "symmetry": "B3u", "allowed_in": "infrared", "gruneisen_parameter": 0.5, "slope_cm-1_per_GPa": 5.2, "kinetic_energy_and_motion": "F 83%; bends GeF₆ groups"}, {"frequency_cm-1": 335, "symmetry": "Ag", "allowed_in": "Raman", "gruneisen_parameter": 0.61, "slope_cm-1_per_GPa": 6.3, "kinetic_energy_and_motion": "F 86%; bends GeF₆ groups"}, {"frequency_cm-1": 338, "symmetry": "B2u", "allowed_in": "infrared", "gruneisen_parameter": 0.98, "slope_cm-1_per_GPa": 10.2, "kinetic_energy_and_motion": "F 83%; bends GeF₆ groups"}, {"frequency_cm-1": 339, "symmetry": "B1g", "allowed_in": "Raman", "gruneisen_parameter": 0.2, "slope_cm-1_per_GPa": 2.1, "kinetic_energy_and_motion": "F 68%, Ge 29%; bends GeF₆ groups"}, {"frequency_cm-1": 340, "symmetry": "Ag", "allowed_in": "Raman", "gruneisen_parameter": 0.5, "slope_cm-1_per_GPa": 5.2, "kinetic_energy_and_motion": "F 69%, Ge 25%; bends GeF₆ groups"}, {"frequency_cm-1": 341, "symmetry": "Au", "allowed_in": "neither Raman nor infrared", "gruneisen_parameter": 0.2, "slope_cm-1_per_GPa": 2.1, "kinetic_energy_and_motion": "F 68%, Ge 29%; bends GeF₆ groups"}, {"frequency_cm-1": 347, "symmetry": "B3u", "allowed_in": "infrared", "gruneisen_parameter": 0.54, "slope_cm-1_per_GPa": 5.8, "kinetic_energy_and_motion": "F 79%, Ge 21%; bends GeF₆ groups"}, {"frequency_cm-1": 350, "symmetry": "B2g", "allowed_in": "Raman", "gruneisen_parameter": 0.24, "slope_cm-1_per_GPa": 2.6, "kinetic_energy_and_motion": "F 68%, Ge 28%; bends GeF₆ groups"}, {"frequency_cm-1": 350, "symmetry": "B2u", "allowed_in": "infrared", "gruneisen_parameter": 0.29, "slope_cm-1_per_GPa": 3.1, "kinetic_energy_and_motion": "F 61%, Ge 35%; bends GeF₆ groups"}, {"frequency_cm-1": 359, "symmetry": "B1g", "allowed_in": "Raman", "gruneisen_parameter": 0.3, "slope_cm-1_per_GPa": 3.3, "kinetic_energy_and_motion": "F 69%, Ge 30%; bends GeF₆ groups"}, {"frequency_cm-1": 364, "symmetry": "Ag", "allowed_in": "Raman", "gruneisen_parameter": 0.33, "slope_cm-1_per_GPa": 3.7, "kinetic_energy_and_motion": "F 63%, Ge 32%; bends GeF₆ groups"}, {"frequency_cm-1": 365, "symmetry": "B3u", "allowed_in": "infrared", "gruneisen_parameter": 0.26, "slope_cm-1_per_GPa": 2.9, "kinetic_energy_and_motion": "F 71%, Ge 22%; bends GeF₆ groups"}, {"frequency_cm-1": 368, "symmetry": "B3g", "allowed_in": "Raman", "gruneisen_parameter": 0.33, "slope_cm-1_per_GPa": 3.7, "kinetic_energy_and_motion": "F 72%, Ge 23%; bends GeF₆ groups"}, {"frequency_cm-1": 474, "symmetry": "Ag", "allowed_in": "Raman", "gruneisen_parameter": 0.59, "slope_cm-1_per_GPa": 8.6, "kinetic_energy_and_motion": "F 99%; stretches Ge–F antisymmetrically"}, {"frequency_cm-1": 475, "symmetry": "B2u", "allowed_in": "infrared", "gruneisen_parameter": 0.51, "slope_cm-1_per_GPa": 7.5, "kinetic_energy_and_motion": "F 99%; stretches Ge–F antisymmetrically"}, {"frequency_cm-1": 478, "symmetry": "B3u", "allowed_in": "infrared", "gruneisen_parameter": 0.67, "slope_cm-1_per_GPa": 9.8, "kinetic_energy_and_motion": "F 99%; stretches Ge–F antisymmetrically"}, {"frequency_cm-1": 478, "symmetry": "B1g", "allowed_in": "Raman", "gruneisen_parameter": 0.54, "slope_cm-1_per_GPa": 7.9, "kinetic_energy_and_motion": "F 100%; stretches Ge–F antisymmetrically"}, {"frequency_cm-1": 479, "symmetry": "Ag", "allowed_in": "Raman", "gruneisen_parameter": 0.52, "slope_cm-1_per_GPa": 7.7, "kinetic_energy_and_motion": "F 100%; stretches Ge–F antisymmetrically"}, {"frequency_cm-1": 491, "symmetry": "B1g", "allowed_in": "Raman", "gruneisen_parameter": 0.58, "slope_cm-1_per_GPa": 8.7, "kinetic_energy_and_motion": "F 98%; stretches Ge–F antisymmetrically"}, {"frequency_cm-1": 507, "symmetry": "B3u", "allowed_in": "infrared", "gruneisen_parameter": 0.5, "slope_cm-1_per_GPa": 7.8, "kinetic_energy_and_motion": "F 99%; stretches Ge–F antisymmetrically"}, {"frequency_cm-1": 512, "symmetry": "B2u", "allowed_in": "infrared", "gruneisen_parameter": 0.56, "slope_cm-1_per_GPa": 8.8, "kinetic_energy_and_motion": "F 98%; stretches Ge–F antisymmetrically"}, {"frequency_cm-1": 575, "symmetry": "B2u", "allowed_in": "infrared", "gruneisen_parameter": 0.51, "slope_cm-1_per_GPa": 9.0, "kinetic_energy_and_motion": "F 74%, Ge 26%; stretches Ge–F antisymmetrically"}, {"frequency_cm-1": 576, "symmetry": "Ag", "allowed_in": "Raman", "gruneisen_parameter": 0.52, "slope_cm-1_per_GPa": 9.1, "kinetic_energy_and_motion": "F 74%, Ge 26%; stretches Ge–F antisymmetrically"}, {"frequency_cm-1": 581, "symmetry": "B3u", "allowed_in": "infrared", "gruneisen_parameter": 0.39, "slope_cm-1_per_GPa": 6.9, "kinetic_energy_and_motion": "F 76%, Ge 24%; stretches Ge–F antisymmetrically"}, {"frequency_cm-1": 582, "symmetry": "B1g", "allowed_in": "Raman", "gruneisen_parameter": 0.37, "slope_cm-1_per_GPa": 6.7, "kinetic_energy_and_motion": "F 75%, Ge 25%; stretches Ge–F antisymmetrically"}, {"frequency_cm-1": 587, "symmetry": "Ag", "allowed_in": "Raman", "gruneisen_parameter": 0.42, "slope_cm-1_per_GPa": 7.6, "kinetic_energy_and_motion": "F 75%, Ge 25%; stretches Ge–F antisymmetrically"}, {"frequency_cm-1": 589, "symmetry": "B2u", "allowed_in": "infrared", "gruneisen_parameter": 0.47, "slope_cm-1_per_GPa": 8.6, "kinetic_energy_and_motion": "F 76%, Ge 24%; stretches Ge–F antisymmetrically"}, {"frequency_cm-1": 598, "symmetry": "B1g", "allowed_in": "Raman", "gruneisen_parameter": 0.56, "slope_cm-1_per_GPa": 10.4, "kinetic_energy_and_motion": "F 73%, Ge 27%; stretches Ge–F antisymmetrically"}, {"frequency_cm-1": 603, "symmetry": "B1u", "allowed_in": "infrared", "gruneisen_parameter": 0.42, "slope_cm-1_per_GPa": 7.8, "kinetic_energy_and_motion": "F 74%, Ge 26%; stretches Ge–F antisymmetrically"}, {"frequency_cm-1": 606, "symmetry": "Au", "allowed_in": "neither Raman nor infrared", "gruneisen_parameter": 0.41, "slope_cm-1_per_GPa": 7.6, "kinetic_energy_and_motion": "F 73%, Ge 27%; stretches Ge–F antisymmetrically"}, {"frequency_cm-1": 610, "symmetry": "B2g", "allowed_in": "Raman", "gruneisen_parameter": 0.39, "slope_cm-1_per_GPa": 7.4, "kinetic_energy_and_motion": "F 71%, Ge 28%; stretches Ge–F antisymmetrically"}, {"frequency_cm-1": 614, "symmetry": "B3u", "allowed_in": "infrared", "gruneisen_parameter": 0.47, "slope_cm-1_per_GPa": 8.9, "kinetic_energy_and_motion": "F 75%, Ge 25%; stretches Ge–F antisymmetrically"}, {"frequency_cm-1": 618, "symmetry": "B3g", "allowed_in": "Raman", "gruneisen_parameter": 0.38, "slope_cm-1_per_GPa": 7.1, "kinetic_energy_and_motion": "F 69%, Ge 31%; stretches Ge–F antisymmetrically"}, {"frequency_cm-1": 619, "symmetry": "B2u", "allowed_in": "infrared", "gruneisen_parameter": 0.46, "slope_cm-1_per_GPa": 8.7, "kinetic_energy_and_motion": "F 98%; stretches Ge–F symmetrically"}, {"frequency_cm-1": 621, "symmetry": "B1g", "allowed_in": "Raman", "gruneisen_parameter": 0.46, "slope_cm-1_per_GPa": 8.8, "kinetic_energy_and_motion": "F 98%; stretches Ge–F symmetrically"}, {"frequency_cm-1": 622, "symmetry": "Ag", "allowed_in": "Raman", "gruneisen_parameter": 0.48, "slope_cm-1_per_GPa": 9.2, "kinetic_energy_and_motion": "F 98%; stretches Ge–F"}, {"frequency_cm-1": 623, "symmetry": "B3u", "allowed_in": "infrared", "gruneisen_parameter": 0.5, "slope_cm-1_per_GPa": 9.5, "kinetic_energy_and_motion": "F 92%; stretches Ge–F"}], "bulk_modulus_GPa": 33, "percent_change_of_axes_for_1_percent_of_volume": {"a": 0.13, "b": 0.53, "c": 0.33}}, "structure": {"cell": {"a": 6.487, "b": 10.817, "c": 8.219}, "sites": [["Cs", "4c", 0.1683, 0.25, 0], ["Na", "4d", 0.2973, 0.5696, 0.25], ["Ge", "4d", 0.2705, 0.9221, 0.25], ["F", "4d", -0.0036, 0.4704, 0.25], ["F", "4d", 0.1862, 0.7631, 0.25], ["F", "4d", 0.3538, 0.0824, 0.25], ["F", "4d", 0.4611, 0.3765, 0.25], ["F", "8e", 0.2681, 0.5768, 0.5313]], "relaxed_in": "r²SCAN", "starting_structure": "a calculated one from the Materials Cloud three-dimensional crystals database, as copied in the data set Massive Atomic Diversity"}, "ground_state": {"method": "r²SCAN", "program": "dft", "energy_above_hull_meV_per_atom": 1, "magnetic_order": "none"}, "notes_on_the_results": {"notes": ["Its harmonic spectrum, by frozen waves, has a mode of 19i cm⁻¹ at q = (1/2, 0, 0), so the crystal may distort at 0 K, and all of this is for the undistorted structure."]}, "run_times": {"this_property": ["r²SCAN relaxation in a fixed cell, 8 runs (36 atoms, 72 k-points): from 27 s (2 steps) to 59 s (3 steps) on 16 vCPUs (Intel Xeon), summing to 5.7 min.", "r²SCAN DFPT Γ-point phonons with their ground state, 3 runs (36 atoms, 24 k-points): 79 s to 3.5 min each on 16 vCPUs, summing to 7.8 min.", "Together these used 3.6 vCPU-hours."]}}